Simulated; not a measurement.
{"formula": "Na2Ga2GeS6", "space_group": "Fdd2", "property": "effective masses", "method": {"name": "r²SCAN without spin–orbit coupling or phonons, as the bare bands' conductivity masses, averaged over each edge's carriers at 300 K", "program": "The DFT code and BoltzTraP2 26.3.1", "known_error": "In our tests against HSE06 with spin–orbit coupling, r²SCAN's mean masses were 8% off for the electrons of 12 semiconductors and 13% off for the holes of nine, which were mostly too light."}, "notes": ["A carrier's mass is the harmonic mean over directions.", "The distance to the next band is the least at one k-point, among the states within 0.1 eV of the edge.", "A density-of-states mass gives the effective density of states at 300 K, and can lie under the conductivity mass where a band isn't parabolic.", "The remaining notes are on the crystal's structure and ground state.", "The gap in r²SCAN is typically 20 to 30% too narrow, by our tests."], "values": {"electron_mass_mₑ": 1.1, "electron_masses_by_direction_mₑ": {"along c": 0.92, "along b": 1.2, "along a": 1.3}, "electron_density_of_states_mass_mₑ": 1.1, "effective_density_of_conduction_states_at_300_K_per_cm3": 2.7e+19, "conduction_bottom_at": "Γ", "distance_to_the_next_conduction_band_eV": 0.2, "hole_mass_mₑ": 2.0, "hole_masses_by_direction_mₑ": {"along a": 1.3, "along c": 2.2, "along b": 3.5}, "hole_density_of_states_mass_mₑ": 1.8, "effective_density_of_valence_states_at_300_K_per_cm3": 5.9e+19, "valence_top_at": "Γ", "distance_to_the_next_valence_band_eV": 0.02}, "structure": {"cell": {"a": 12.588, "b": 22.667, "c": 7.322}, "sites": [["Na", "16b", 0.0834, 0.2049, 0], ["Ga", "16b", 0.1092, 0.1171, 0.538], ["Ge", "8a", 0, 0, 0.2536], ["S", "16b", 0.0502, 0.4251, 0.5806], ["S", "16b", 0.0643, 0.3612, 0.0689], ["S", "16b", 0.1109, 0.2735, 0.6763]], "relaxed_in": "r²SCAN", "starting_structure": "a measured one from the Crystallography Open Database"}, "ground_state": {"method": "r²SCAN", "program": "dft", "energy_above_hull_meV_per_atom": 0, "magnetic_order": "none"}, "run_times": {"this_property": ["r²SCAN single point with band energies, 6 runs (22 atoms, 21 k-points): from 18 s (bands at 27 k-points) to 85 s (bands at 320 k-points) on 16 vCPUs (AMD EPYC), summing to 5.5 min.", "BoltzTraP2, band interpolation and Boltzmann transport (22 atoms, 10 bands, 482 irreducible k-points): 13 s on 4 vCPUs (Intel Xeon).", "Together these used 89 vCPU-minutes."]}}